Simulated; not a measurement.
{"formula": "Cu2MoO5", "space_group": "C2/m", "property": "dielectric response", "method": {"name": "r²SCAN finite displacements for the vibrations and the Born charges, by forces and Berry phases, and HSE06 perturbation theory for the electronic permittivity, at 0 K, in its magnetic order and averaged over that order's domains", "program": "dft", "known_error": "In our tests of this method on magnetic insulators in which HSE06 gave a value, most of them with a U, the electronic permittivity was typically 5% from the measured one (12 crystals, whose mean errors reached 10%), and the static one typically 7% (15, many measured at room temperature, whose mean errors reached 21%)."}, "notes": ["Perturbation theory here doesn't take r²SCAN with spin, so the electronic permittivity is HSE06's, on the same structure.", "The indices and the reflectance, at normal incidence, hold well below the gap and above the vibrations, and the polarisability is by Clausius and Mossotti's relation. A single permittivity is a mean over directions, and the single index and the reflectance follow from the mean electronic permittivity. The principal indices are listed lowest first, and the birefringence is their spread.", "Tensors have x along a and y in the plane of a and b, and a Born tensor is that of the atom at its site's listed position, with a row for each direction of the field. An element's sites are numbered in the structure's order.", "The listed frequencies are harmonic, at Γ and transverse, with each degenerate set given once. Stability away from Γ wasn't calculated.", "The remaining notes are on the crystal's structure and ground state.", "r²SCAN can choose the wrong magnetic order, or give one to a crystal that really has none."], "caution": "Some of these results are doubtful; see the notes after them.", "values": {"static_permittivity": 8.65, "electronic_permittivity": 4.05, "ionic_permittivity": 4.6, "refractive_index": 2.01, "principal_refractive_indices": [1.92, 2.027, 2.088], "birefringence": 0.168, "reflectance_below_the_gap": 0.113, "electronic_polarisability_Å3_per_formula_unit": 12.8, "static_permittivity_tensor": [[7.71, 0, 0], [0, 11.4, 0], [0, 0, 6.88]], "electronic_permittivity_tensor": [[3.86, 0, 0.29], [0, 4.11, 0], [0.29, 0, 4.19]], "born_charges_e": [{"site": "Cu1", "mean": 2.11, "tensor": [[2.36, 0.52, 0.52], [0.44, 2.32, -0.41], [0.31, 0.08, 1.64]]}, {"site": "Cu2", "mean": 2.27, "tensor": [[2.03, 0, 0.3], [0, 2.4, 0], [0.09, 0, 2.38]]}, {"site": "Mo", "mean": 4.42, "tensor": [[3.76, 0, -0.05], [0, 4.68, 0], [0.51, 0, 4.81]]}, {"site": "O1", "mean": -1.7, "tensor": [[-1.89, 0, -0.18], [0, -2.11, 0], [0.2, 0, -1.11]]}, {"site": "O2", "mean": -1.92, "tensor": [[-0.8, 0, -0.71], [0, -0.75, 0], [-0.99, 0, -4.2]]}, {"site": "O3", "mean": -1.46, "tensor": [[-2.19, 0, 1.17], [0, -0.82, 0], [1.07, 0, -1.36]]}, {"site": "O4", "mean": -1.86, "tensor": [[-1.64, 0.68, -0.52], [0.95, -2.87, 0.82], [-0.59, 0.83, -1.08]]}], "infrared_active_frequencies_cm-1": [71, 94, 100, 120, 142, 150, 162, 208, 221, 242, 260, 288, 300, 338, 341, 387, 411, 475, 504, 524, 759, 801, 878, 933], "permittivity_that_each_adds": [0.71, 0.22, 0.01, 0.6, 0.45, 0.05, 0.0, 0.46, 0.06, 0.0, 0.05, 0.05, 0.01, 0.19, 0.12, 0.0, 0.16, 0.21, 0.27, 0.14, 0.31, 0.18, 0.24, 0.1], "other_optical_frequencies_cm-1": [64, 89, 110, 114, 150, 177, 207, 214, 262, 315, 320, 348, 352, 371, 452, 457, 536, 760, 784, 886, 925], "highest_polar_longitudinal_frequency_cm-1": 1002}, "structure": {"cell": {"a": 9.503, "b": 6.498, "c": 8.078, "beta": 121.24}, "sites": [["Cu", "4e", 0.25, 0.25, 0], ["Cu", "4i", 0.0578, 0, 0.1991], ["Mo", "4i", 0.4088, 0, 0.69], ["O", "4i", 0.1549, 0, 0.0345], ["O", "4i", 0.2585, 0, 0.4408], ["O", "4i", 0.3184, 0, 0.8298], ["O", "8j", 0.036, 0.2748, 0.7525]], "relaxed_in": "r²SCAN", "starting_structure": "a calculated one from the Open Quantum Materials Database"}, "ground_state": {"method": "r²SCAN", "program": "dft", "energy_above_hull_meV_per_atom": 31, "magnetic_order": "antiferromagnetic", "kind_of_order_is_decided_in_this_method": false}, "notes_on_the_results": {"notes": ["Of the 4.60 that the ions add to the mean permittivity, 0.71 comes from the vibration at 71 cm⁻¹ (kinetic energy 62% O, 23% Cu and 15% Mo), 0.60 from that at 120 cm⁻¹ (45% Cu, 28% O and 27% Mo) and 0.46 from that at 208 cm⁻¹ (54% Cu and 44% O). The polar vibrations' mean frequency, weighted by what each adds and taken over inverse squares, is 135 cm⁻¹.", "The lowest optical vibration's kinetic energy is 54% O and 46% Mo, and the highest one's 95% O.", "Where the gap without exact exchange is narrow or closed, as it is here, HSE06's electronic permittivity can be far off.", "The structure's symmetry forbids piezoelectricity.", "For comparison, the crystal was relaxed again and calculated wholly in PBEsol, with a U of 7 eV on Cu and 4.38 eV on Mo. Its volume there is 0.9% larger. That gives a mean electronic permittivity of 4.89 and a static one of 9.54, with the lowest vibration at 66 cm⁻¹. That relaxation, and any run in PBEsol with phonons or Berry phases, count in this record's times, but not in its values.", "The remaining notes are on the crystal's structure and ground state.", "The magnetic order is undecided, since the lowest states are too close to rank with confidence.", "The gap depends on the order: in r²SCAN and on the same k-points, another state, with a net moment of 1.0 μB per formula unit, has a gap that is 0.08 eV narrower.", "In its magnetic order, a distortion shifts atoms by up to 0.02 Å, which is averaged out in the structure that is given.", "Without a U, the gap in r²SCAN of a compound with moments on an open d shell can be several times too narrow."]}, "run_times": {"this_property": ["r²SCAN finite-difference Γ-point phonons with their ground state (32 atoms, 60 k-points, spin-polarised): 2.2 h on 16 vCPUs (AMD EPYC).", "r²SCAN single point with Berry-phase polarisation, 49 runs (32 atoms, 150 k-points, spin-polarised): 7.2 to 14 min each on 16 vCPUs, summing to 7.8 h.", "HSE06 single point (32 atoms, 24 k-points, spin-polarised): 24 min on 16 vCPUs (AMD EPYC).", "HSE06 DFPT permittivity and Born charges with their ground state (32 atoms, 24 k-points, spin-polarised): 44 min on 32 vCPUs (AMD EPYC).", "PBEsol+U single point, 2 runs (32 atoms, 24 k-points, spin-polarised): 83 s to 1.8 min each on 4 vCPUs.", "PBEsol+U single point (32 atoms, 90 k-points, spin-polarised): 72 s on 16 vCPUs (Intel Xeon).", "PBEsol+U search for the lowest filling of the orbitals (32 atoms, 8 k-points, spin-polarised, light settings): 76 s on 4 vCPUs (Intel Xeon).", "PBEsol+U relaxation (32 atoms, 24 k-points, spin-polarised, 7 steps): 99 s on 16 vCPUs (AMD EPYC).", "PBEsol+U single point with band energies, 3 runs (32 atoms, 90 k-points, spin-polarised): from 53 s (bands at 20 k-points) to 3.6 min (bands at 73 k-points) on 16 vCPUs (AMD EPYC), summing to 5.8 min.", "PBEsol+U DFPT Γ-point phonons, permittivity and Born charges with their ground state (32 atoms, 36 k-points, 96-point k-mesh for the field's response in a reduced basis, spin-polarised): 1.8 h on 16 vCPUs (AMD EPYC).", "Together these used 220 vCPU-hours."]}}